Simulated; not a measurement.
{"formula": "Pd5Ga", "space_group": "Cmmm", "property": "relaxed structure and formation energy", "method": {"name": "r²SCAN", "program": "dft", "known_error": "On alloys and other crystals with few anions or none in our tests, it missed measured formation enthalpies by 0.05 eV per atom and volumes by 1.5% on average. Its competing phases and elements may have used any of our builds. Put on one zero, their energies agreed within 0.13 meV per atom in nine of ten, but about one magnetic run in fifty ended in another state."}, "notes": ["A learned potential took the relaxation's first steps, and DFT finished it. No distortion of lower symmetry was looked for, except any that an order of spins or orbitals brings, so the crystal may be unstable against one.", "The hull is built from a list of measured and predicted phases of these elements, in the same method. Most of those were relaxed by a learned potential and then loosely by DFT, which in a few left the potential's cell as it was.", "In our tests the cohesive energies of 22 transition metals missed by 0.4 eV per atom on average, and a compound carries its elements' errors in proportion.", "The states at the Fermi level are averaged over about 0.1 eV.", "A label such as Pd1 counts that element's sites, in the structure's order.", "The formation energy is relative to fcc Pd (ferromagnetic in r²SCAN, unlike the real metal; the moments lower that metal by about 10 meV per Pd atom) and α-Ga."], "values": {"formation_energy_eV_per_atom": -0.33, "energy_above_hull_meV_per_atom": 22, "cohesive_energy_eV_per_atom": 4.22, "band_gap_eV": 0.0, "states_at_fermi_level_per_eV_per_atom": 0.9, "unenhanced_sommerfeld_coefficient_mJ_per_K2_per_mol_of_atoms": 2.11, "density_g_per_cm3": 11.32, "volume_Å3_per_atom": 14.71, "magnetic_order": "none", "dimensions_of_bonding": 3, "is_polar": false, "nearest_neighbours_Å": {"Pd–Ga": 2.68, "Pd–Pd": 2.7}, "neighbours": {"Pd1": "8 Pd (4 at 2.70 and 4 at 2.72 Å) and 4 Ga at 2.79 Å [cuboctahedron]", "Pd2": "10 Pd at 2.70 to 2.80 Å and 2 Ga at 2.73 Å [cuboctahedron]", "Pd3": "2 Ga at 2.68 Å and 10 Pd (2 at 2.72, 6 at 2.79 and 2 at 2.80 Å) [cuboctahedron]", "Ga": "12 Pd (4 at 2.68, 4 at 2.73 and 4 at 2.79 Å) [cuboctahedron]"}, "shortest_distances_of_other_pairs_Å": {"Ga–Ga": 3.9}, "lowest_mixture_of_other_formulas": [{"formula": "Pd13Ga5", "space_group": "C2/m", "share_of_atoms": 0.6, "formation_energy_eV_per_atom": -0.558, "structure_is_from": "the Materials Project"}, {"formula": "Pd", "share_of_atoms": 0.4}], "energy_above_that_mixture_meV_per_atom": 5}, "structure": {"cell": {"a": 3.897, "b": 11.354, "c": 3.991}, "sites": [["Pd", "2a", 0, 0, 0], ["Pd", "4i", 0, 0.3359, 0], ["Pd", "4j", 0, 0.1623, 0.5], ["Ga", "2c", 0.5, 0, 0.5]], "relaxed_in": "r²SCAN", "before_relaxation": {"source": "a calculated one from the Alexandria database", "space_group": "Cmmm", "cell": {"a": 3.96, "b": 11.517, "c": 3.989}, "sites": [["Pd", "2a", 0, 0, 0], ["Pd", "4i", 0, 0.336, 0], ["Pd", "4j", 0, 0.1631, 0.5], ["Ga", "2c", 0.5, 0, 0.5]]}}, "notes_on_the_results": {"notes": ["The crystal lies 22 meV per atom above another structure of this formula, one built by analogy with a form of Pd₅Al, in space group Pnma. That structure has a formation energy of −0.351 eV per atom and 14.7 Å³ per atom, and is listed with 24 atoms in its primitive cell. On its own mesh of k-points, that structure's gap is zero in r²SCAN.", "No lower state came from starting with parallel or opposed spins."]}, "run_times": {"relaxation_and_ground_state": ["The learned potential PET-MAD, first guess at the structure, which DFT may not use (6 atoms): 11 s on 4 vCPUs (Intel Xeon).", "r²SCAN single point, 11 runs (6 atoms): from 9 s (324 k-points, light settings) to 28 s (324 k-points, spin-polarised, light settings) on 4 vCPUs (Intel Xeon), summing to 3.5 min.", "r²SCAN relaxation (6 atoms, 480 k-points, 6 steps): 32 s on 4 vCPUs (Intel Xeon).", "r²SCAN single point with band energies (6 atoms, 480 k-points, bands at 375 k-points): 18 s on 16 vCPUs (Intel Xeon).", "Together these used 22 vCPU-minutes."]}}